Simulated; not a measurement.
{"formula": "K4IO6", "space_group": "R-3c", "property": "Bader charges", "method": {"name": "r²SCAN, with Bader's analysis of the density", "program": "our DFT code", "known_error": "In our tests on over 100 crystals, our DFT code's and VASP's mean charges of an element differed by 0.01 e in the median, and by about 0.3 e at most, in perchlorates, where our DFT code's match a calculation with all the electrons."}, "notes": ["A Bader charge is not an oxidation state: in a salt it's usually smaller, and in an alloy it also counts how the atoms share the space.", "Our own script averages the atoms' charges, and gives any maximum of the density on a bond between two like atoms of a non-metal or metalloid to those atoms.", "Electrons between the atoms, as in an electride, count as an atom's unless the density has a maximum there.", "The values leave out spin–orbit coupling.", "The remaining notes are on the crystal's structure and ground state.", "Without a U, r²SCAN can turn an insulating oxide or halide with moments into a metal.", "r²SCAN can give a metal moments that are too large, or that the real one lacks, and can choose the wrong order."], "caution": "The crystal's structure or ground state is in some doubt; see the notes after the results.", "values": {"mean_charges_e": {"K": 0.86, "I": 3.59, "O": -1.17}, "mean_basin_volumes_Å3": {"K": 20.2, "I": 8.3, "O": 17.1}}, "structure": {"cell": {"a": 10.2, "c": 13.001}, "sites": [["K", "6a", 0, 0, 0.25], ["K", "18e", 0.3488, 0, 0.25], ["I", "6b", 0, 0, 0], ["O", "36f", 0.0167, 0.159, 0.4165]], "relaxed_in": "r²SCAN", "starting_structure": "a calculated one from the Alexandria database"}, "ground_state": {"method": "r²SCAN", "program": "our DFT code", "energy_above_hull_meV_per_atom": 39, "magnetic_order": "ferromagnetic", "kind_of_order_is_decided_in_this_method": false}, "notes_on_the_results": {"notes": ["The basins leave out 2% of the cell, where the density is under 0.001 electrons per bohr³.", "The remaining notes are on the crystal's structure and ground state.", "The magnetic order is undecided, since the lowest states are too close to rank with confidence.", "The ground state's Fermi level lies about 0.2 eV below a gap of about 2.9 eV, with 2 holes between them for every 22 atoms."]}, "run_times": {"this_property": ["Our DFT code, r²SCAN single point with Bader charges (22 atoms, 256 k-points, spin-polarised): 68 s on 16 vCPUs (Intel Xeon)."]}}